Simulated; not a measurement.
{"series": "The residual resistivity of RhAl (CsCl type) with N between the sites", "what_changes": "their number", "about": "These values are gathered from the members' own records, and the series may have further members that aren't given here. A pair of members is compared in the methods that have both. The methods disagree on it if two put it in opposite orders, each by more than any stated margin, and it's otherwise too close to tell if one is within that margin. Signs are counted likewise. A percentage is null where the mean size is within the margin. Agreement between methods doesn't show that they're right.", "quantities": [{"quantity": "the residual resistivity, in µΩ·cm", "methods_and_checks": ["The Kubo–Greenwood formula on plane-wave DFT in VASP, with our own extrapolation from an added scattering rate η to none, in three random supercells of about 200 sites, with their atoms at rest after relaxations by a learned potential and then PBEsol. That potential alone chose the place between the sites. The cells' scatter leaves a value unsure by several per cent or more, in all the methods alike, so close members' order is unsure. We didn't calculate whether a crystal would hold so much disorder. We compared about 680 of our results with about 3 defects for each 100 sites, in PBEsol, with the dilute limit by another method and program, which they needn't match exactly. In hosts with ample carriers, about 530 defects with no spin gave a median of 0.99 times that limit, with four fifths between 0.78 and 1.22 times, and all between 0.3 and 2.5. Another 70 weak scatterers, whose limit is under 5 µΩ·cm, gave 0.8 to 2.3 times, and 34 that were run with spin 0.2 to 1.9. In semimetals and other hosts with few carriers, 46 gave 0.1 to 3.3 times. That leaves out the cases that we call unresolved and ten whose guests lay in another place, and no larger amount was compared. The functionals share these errors, so their spread is no bound on them. This method narrowly passed its lab check on crystals. r²SCAN (or PBEsol, for three with moments) was off by a factor of 1.32 on average, where our limit for passing is 1.35, against the measured residual resistivities of 21 crystals with 2 to 26% of vacancies or solutes. It gave 0.6 to 1.3 times the measured value, but 3.5 times for one nitride whose perfect crystal is unstable. It put in the right order all ten pairs that differ only in amount, and whose measured values differ by over 20%. None had interstitials or exchanged atoms, and none was of NiAl, TiN, Ru, Mo, Rh or Ir."], "members": [{"member": "2.8 for each 100 of all its sites", "r²SCAN": 83.6, "PBEsol": 82.0, "LDA": 81.8}, {"member": "6.1 for each 100 of all its sites", "note": "A cell changed its shape by 3%, which a film's surroundings might not allow. A relaxation stopped early, with forces of up to 0.18 eV/Å and pressures of up to 0.1 GPa.", "r²SCAN": 177.0, "PBEsol": 175.0, "LDA": 174.0}, {"member": "11.8 for each 100 of all its sites", "note": "A cell changed its shape by 6%, which a film's surroundings might not allow. A relaxation stopped early, with forces of up to 0.15 eV/Å and pressures of up to 0.1 GPa.", "r²SCAN": 203.0, "PBEsol": 196.0, "LDA": 195.0}], "agreement": {"margin": 2.0, "all methods": {"on_each_member's_sign": {"agree": 3, "disagree": 0}, "on_each_pair's_order": {"agree": 3, "disagree": 0}}, "PBEsol against r²SCAN": {"on_each_member's_sign": {"agree": 3, "disagree": 0}, "on_each_pair's_order": {"agree": 3, "disagree": 0}, "mean_difference": -3.53, "mean_absolute_difference_as_percent_of_the_mean_size": 2.3, "mean_absolute_difference_in_changes_between_members_as_percent_of_their_mean_size": 4.5}, "LDA against r²SCAN": {"on_each_member's_sign": {"agree": 3, "disagree": 0}, "on_each_pair's_order": {"agree": 3, "disagree": 0}, "mean_difference": -4.27, "mean_absolute_difference_as_percent_of_the_mean_size": 2.8, "mean_absolute_difference_in_changes_between_members_as_percent_of_their_mean_size": 5.2}}}]}